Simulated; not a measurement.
{"formula": "Ca(NH3)(H5BN)2", "space_group": "P2_1/c", "property": "relaxed structure and formation energy", "method": {"name": "r²SCAN+rVV10", "program": "dft", "known_error": "On layered crystals in our tests, it missed measured formation enthalpies by 0.08 eV per atom and volumes by 1.9% on average. Its competing phases and elements may have used one too. Put on one zero, their energies agreed within 0.13 meV per atom in nine of ten, but about one magnetic run in fifty ended in another state."}, "notes": ["The hull is built from a list of measured and predicted phases of these elements, in the same method. Most of those were relaxed by a learned potential and then loosely by DFT, which in a few left the potential's cell as it was.", "The formation energy leaves out zero-point energy, which matters with so much hydrogen, and in our tests those of compounds rich in N–H bonds lay 0.06 to 0.19 eV per atom below their measured enthalpies.", "A label such as B1 counts that element's sites, in the structure's order.", "The formation energy is relative to fcc Ca, α-rhombohedral B, N₂ molecules and H₂ molecules.", "Our list of phases has no other structure of this formula, so none was compared.", "The gap in r²SCAN+rVV10 is typically 20 to 30% too narrow, by our tests."], "structure": {"cell": {"a": 10.09, "b": 7.017, "c": 9.876, "beta": 117.35}, "sites": [["Ca", "4e", 0.2076, 0.2217, 0.4002], ["B", "4e", 0.1057, 0.5871, 0.735], ["B", "4e", 0.3483, 0.0973, 0.7325], ["N", "4e", 0.0377, 0.7426, 0.6148], ["N", "4e", 0.2823, 0.5412, 0.5155], ["N", "4e", 0.4209, 0.1115, 0.6244], ["H", "4e", 0.0465, 0.0664, 0.1797], ["H", "4e", 0.0309, 0.7037, 0.5128], ["H", "4e", 0.0971, 0.6341, 0.1439], ["H", "4e", 0.0831, 0.6141, 0.8467], ["H", "4e", 0.2147, 0.152, 0.6669], ["H", "4e", 0.2664, 0.5622, 0.6091], ["H", "4e", 0.2433, 0.5626, 0.7893], ["H", "4e", 0.2312, 0.6523, 0.444], ["H", "4e", 0.3476, 0.5662, 0.2743], ["H", "4e", 0.3934, 0.5601, 0.5511], ["H", "4e", 0.4702, 0.5123, 0.1195], ["H", "4e", 0.4112, 0.2012, 0.846], ["H", "4e", 0.4981, 0.7125, 0.8432]], "relaxed_in": "r²SCAN+rVV10", "before_relaxation": {"source": "a measured one from the Crystallography Open Database", "space_group": "P2_1/c", "cell": {"a": 10.272, "b": 7.369, "c": 10.201, "beta": 117.75}, "sites": [["Ca", "4e", 0.2091, 0.2296, 0.393], ["B", "4e", 0.1006, 0.5709, 0.7327], ["B", "4e", 0.3457, 0.0887, 0.7317], ["N", "4e", 0.0328, 0.7223, 0.617], ["N", "4e", 0.2797, 0.5323, 0.5094], ["N", "4e", 0.4068, 0.1183, 0.6192], ["H", "4e", 0.0298, 0.071, 0.1825], ["H", "4e", 0.0345, 0.6919, 0.5201], ["H", "4e", 0.0862, 0.6563, 0.1514], ["H", "4e", 0.0986, 0.6076, 0.8504], ["H", "4e", 0.2263, 0.1672, 0.6901], ["H", "4e", 0.2286, 0.5296, 0.575], ["H", "4e", 0.2309, 0.533, 0.7709], ["H", "4e", 0.2512, 0.6536, 0.454], ["H", "4e", 0.3263, 0.5746, 0.2456], ["H", "4e", 0.3902, 0.5405, 0.5804], ["H", "4e", 0.4196, 0.5028, 0.0777], ["H", "4e", 0.4302, 0.1474, 0.8566], ["H", "4e", 0.4931, 0.6814, 0.8329]]}}, "values": {"formation_energy_eV_per_atom": -0.477, "energy_above_hull_meV_per_atom": 22, "cohesive_energy_eV_per_atom": 3.61, "band_gap_eV": 5.01, "gap_is_direct": false, "least_direct_gap_eV": 5.09, "density_g_per_cm3": 1.25, "volume_Å3_per_atom": 8.17, "magnetic_order": "none", "dimensions_of_bonding": 2, "is_polar": false, "nearest_neighbours_Å": {"N–H": 1.01, "B–H": 1.22, "Ca–H": 2.31}, "neighbours": {"Ca": "6 H at 2.31 to 2.65 Å and 3 N (1 at 2.40, 1 at 2.42 and 1 at 2.47 Å)", "B1 and B2": "3 H at 1.22 to 1.26 Å and 1 N at 1.52 to 1.55 Å", "N1 and N3": "2 H at 1.01 to 1.02 Å (106° apart), 1 B at 1.52 to 1.55 Å and 1 Ca at 2.40 to 2.42 Å", "N2": "3 H at 1.02 Å and 1 Ca at 2.47 Å", "H1, H7 and H12": "1 B at 1.23 to 1.25 Å and 1 Ca at 2.31 to 2.41 Å", "H2 and H10": "1 N at 1.01 to 1.02 Å, facing 1 N at 2.77 to 2.90 Å (N–H···N 117°, beyond van der Waals contact)", "H3, H11 and H13": "1 N at 1.01 to 1.02 Å", "H4": "1 B at 1.24 Å and 1 Ca at 2.61 Å", "H5": "1 B at 1.26 Å and 2 Ca at 2.50 and 2.65 Å", "H6": "1 N at 1.02 Å, facing 1 N at 2.65 Å (N–H···N 126°)", "H8": "1 N at 1.02 Å, facing 1 N at 3.02 Å (N–H···N 144°, beyond van der Waals contact)", "H9": "1 B at 1.22 Å"}, "shortest_distances_of_other_pairs_Å": {"Ca–B": 2.62}, "lowest_mixture_of_other_formulas": [{"formula": "Ca(NH3)2(BH4)2", "space_group": "Pbcn", "share_of_atoms": 0.75, "formation_energy_eV_per_atom": -0.429, "structure_is_from": "the Materials Project"}, {"formula": "NH3", "space_group": "P2_13", "share_of_atoms": 0.105, "formation_energy_eV_per_atom": -0.365, "structure_is_from": "the Materials Project"}, {"formula": "Ca(NH2)2", "space_group": "P2_1/c", "share_of_atoms": 0.092, "formation_energy_eV_per_atom": -0.711, "structure_is_from": "the Materials Project"}, {"formula": "BN", "space_group": "P6_3/mmc", "share_of_atoms": 0.053, "formation_energy_eV_per_atom": -1.409, "structure_is_from": "the Materials Project"}], "energy_above_that_mixture_meV_per_atom": 22}, "measured": ["Measured at 298 K: a = 10.272 Å, b = 7.369 Å, c = 10.201 Å and β = 117.75° (Chua et al., Inorganic Chemistry, 2012; COD 4328167). The relaxed volume is 9.1% smaller. In the measured cell, the relaxed fractional coordinates put every atom but H within 0.17 Å of its measured place, and every H within 0.50 Å. A measured place of H is often rough, above all where it was found with X-rays, which hardly see H and put it too near the atom that it is bonded to.", "Measured: volume 8.99 Å³/atom (298 K, diffraction)."], "notes_on_the_results": {"notes": ["DFT reaches this structure both by itself and after a learned potential has taken the relaxation's first steps. No distortion of lower symmetry was looked for, except any that an order of spins or orbitals brings, so the crystal may be unstable against one.", "Its volume ends 9% smaller than in the measured structure from which it began. The calculation leaves out thermal and zero-point expansion.", "The strongest bonds, judged by their lengths, form layers, and the shortest contact between those is H–H at 2.01 Å. Between atoms other than H it is B–N at 3.42 Å.", "The relaxed crystal is itself among the listed phases, one from the Materials Project, and the Materials Project or the COD lists a sample in its space group.", "No moments survive from a start with parallel spins.", "The band gap is indirect, from the zone-boundary point k = (0.5, 0, 0) to a point near k = (0.26, 0, −0.52). The least direct gap lies at the zone-boundary point k = (0.5, 0, 0). Here k is in the reciprocal axes of the conventional cell."]}, "run_times": {"relaxation_and_ground_state": ["The learned potential PET-MAD, first guess at the structure, which DFT may not use (76 atoms): 30 s on 4 vCPUs (AMD EPYC).", "r²SCAN+rVV10 single point, 2 runs (76 atoms, 16 k-points, spin-polarised): 15 to 17 s each on 16 vCPUs (AMD EPYC).", "r²SCAN+rVV10 relaxation, 3 runs (76 atoms): from 17 s (72 k-points, 2 steps) to 36 s (16 k-points, 13 steps) on 16 vCPUs (AMD EPYC), summing to 77 s.", "r²SCAN+rVV10 single point with band energies, 2 runs (76 atoms, 16 k-points): 20 s (bands at 44 k-points) and 25 s (bands at 69 k-points) on 16 vCPUs (AMD EPYC).", "Together these used 43 vCPU-minutes."]}}